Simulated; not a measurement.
{"formula": "RbF", "space_group": "Fm-3m", "property": "relaxed structure and ground state", "method": {"name": "RPBE", "program": "dft", "in_general": "The crystal is relaxed with density functional theory in a plane-wave PAW code, using RPBE, a GGA functional, with spin. DFT starts from a learned potential's guess (PET-MAD or PET-OMat) where that lies near the starting structure, and from the starting structure too where the guess goes far. A few collinear magnetic orders are tried wherever a moment survives, and the relaxation keeps the starting symmetry unless such an order lowers it. All this is at 0 K, for perfectly ordered crystals, without zero-point energy, spin–orbit coupling, a Hubbard U or long-range dispersion forces."}, "structure": {"cell": {"a": 5.923}, "sites": [["Rb", "4a", 0, 0, 0], ["F", "4b", 0.5, 0.5, 0.5]], "relaxed_in": "RPBE", "starting_structure": "a measured one from the Crystallography Open Database", "before_relaxation": {"space_group": "Fm-3m", "cell": {"a": 5.64}, "sites": [["Rb", "4a", 0, 0, 0], ["F", "4b", 0.5, 0.5, 0.5]]}}, "values": {"volume_Å3_per_atom": 25.97, "density_g_per_cm3": 3.34, "formation_energy_eV_per_atom": -2.57, "band_gap_eV": 5.43, "least_direct_gap_eV": 5.43, "magnetic_order": "none"}, "measured": ["Measured at an unlisted temperature: a = 5.640 Å (Wyckoff, Crystal Structures, volume 1, 1963; COD 9008708). The relaxed volume is 15.8% larger."], "notes_on_the_results": {"notes": ["Relaxed RbF: space group Fm-3m, 2 atoms in the primitive cell, 25.97 Å³ per atom, 3.34 g/cm³", "Neighbours: Rb has 6 F at 2.96 Å [RbF₆ octahedron]. F has 6 Rb at 2.96 Å.", "Formation energy: −2.570 eV per atom, from bcc Rb (space group Im-3m) and F₂ molecules.", "Magnetism: no moments survive from a start with parallel spins.", "Band gap (RPBE): 5.43 eV, direct, at Γ. The valence bands are as high at X, to within 0.01 eV."]}, "run_times": {"this_calculation": ["RPBE single point, 2 runs (2 atoms): 1 s (6×6×6 k-mesh, spin-polarised) and 1 s (9×9×9 k-mesh) on 4 vCPUs (Intel Xeon).", "RPBE relaxation (2 atoms, 6×6×6 k-mesh, 5 steps): 2 s on 4 vCPUs (Intel Xeon).", "RPBE single point with band energies, 2 runs (2 atoms, 6×6×6 k-mesh): 1 s (bands at 46 k-points) and 1 s (bands at 6 k-points) on 4 vCPUs (Intel Xeon).", "Together these used 24 vCPU-seconds."]}}